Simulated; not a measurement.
{"formula": "Rb3Na2UF9", "space_group": "P-3m1", "property": "Bader charges", "method": {"name": "r²SCAN+U (U = 1 eV on uranium), with Bader's analysis of the density", "program": "our DFT code", "known_error": "In our tests on over 100 crystals, our DFT code's and VASP's mean charges of an element differed by 0.01 e in the median, and by about 0.3 e at most, in perchlorates, where our DFT code's match a calculation with all the electrons."}, "notes": ["Sites are numbered by element in the order of the structure's list, and are given only where an element's atoms differ by 0.05 e or more.", "A Bader charge is not an oxidation state: in a salt it's usually smaller, and in an alloy it also counts how the atoms share the space.", "Our own script averages the atoms' charges, and gives any maximum of the density on a bond between two like atoms of a non-metal or metalloid to those atoms.", "The values leave out spin–orbit coupling.", "The remaining notes are on the crystal's structure and ground state.", "The ground state's moments on uranium are the spins alone, without the orbital moments that spin–orbit coupling brings. The real moments on uranium, and their order, may be quite different, or they may vanish.", "In our tests on UO₂, CeO₂ and CeF₃, the gap in r²SCAN+U was about 1 to 3 eV too narrow (against the measured gaps in Chen and Kaltsoyannis, J. Phys. Chem. C 126, 11426, 2022; Lukens et al., Chemical Science, 2023; and Itoh et al., Journal of Luminescence, 2009).", "With spin–orbit coupling a gap in r²SCAN+U is usually too narrow, so it needn't be nearer the real one than the gap without.", "r²SCAN+U can choose the wrong magnetic order, or give one to a crystal that really has none."], "caution": "The crystal's structure or ground state is in some doubt; see the notes after the results.", "structure": {"cell": {"a": 6.202, "c": 8.144}, "sites": [["Rb", "1a", 0, 0, 0], ["Rb", "2d", "1/3", "2/3", 0.2465], ["Na", "2d", "1/3", "2/3", 0.8421], ["U", "1b", 0, 0, 0.5], ["F", "3e", 0.5, 0, 0], ["F", "6i", 0.1604, 0.8396, 0.6644]], "relaxed_in": "r²SCAN+U (U = 1 eV on uranium)", "starting_structure": "a calculated one from the Alexandria database"}, "values": {"mean_charges_e": {"Rb": 0.9, "Na": 0.9, "U": 2.8, "F": -0.81}, "charges_of_unlike_sites_e": {"F1": -0.88, "F2": -0.78}, "mean_basin_volumes_Å3": {"Rb": 26.5, "Na": 7.8, "U": 17.4, "F": 17.4}}, "ground_state": {"method": "r²SCAN+U", "program": "our DFT code", "energy_above_hull_meV_per_atom": 65, "magnetic_order": "ferromagnetic", "kind_of_order_is_decided_in_this_method": false}, "notes_on_the_results": {"notes": ["The remaining notes are on the crystal's structure and ground state.", "The magnetic order is undecided, since the lowest states are too close to rank with confidence."]}, "run_times": {"this_property": ["Our DFT code, r²SCAN+U single point with Bader charges (15 atoms, 144 k-points, spin-polarised): 71 s on 4 vCPUs (Intel Xeon)."]}}